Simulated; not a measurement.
{"series": "Ions by the loss of I from CHₙClI, in the gas", "what_changes": "the number of H ligands, n", "about": "These values are gathered from the members' own records, and the series may have further members that aren't given here. A pair of members is compared in the methods that have both. The methods disagree on it if two put it in opposite orders, each by more than any stated margin, and it's otherwise too close to tell if one is within that margin. Signs are counted likewise. A percentage is null where the mean size is within the margin. Agreement between methods doesn't show that they're right.", "quantities": [{"quantity": "the threshold at 0 K of dissociative attachment, with the electron on what is lost, in eV", "methods_and_checks": ["A threshold is the least energy that an electron has to bring for the parts at rest, with no barrier or resonance calculated, and a negative one means that the step gives out energy. Single points in PySCF, in a triple-zeta basis with diffuse functions (quadruple zeta for CCSD(T)), on ωB97X-D3(BJ) structures, with a shared spin–orbit shift and, unless the value is vertical, zero-point energy. A member may never have been made. Each ion has the lowest form that any start reached. Other isomers weren't searched for, and may lie lower. Thresholds of attachment aren't checked against measurements."], "members": [{"member": "e⁻ + CClI → CCl + I⁻", "ωB97M-V": -1.1, "PBE0-D3(BJ)": -0.96, "r²SCAN-D4": -0.98, "B2GP-PLYP-D3(BJ)": -1.03, "CCSD(T)": -1.04}, {"member": "e⁻ + CHClI → CHCl + I⁻", "note": "The methods disagree on the spin of CHCl: the triplet is lower in PBE0-D3(BJ), by up to 0.04 eV. The relaxed CHCl is taken as the singlet in every method. In the reference determinant of CCSD(T), CHCl is a mixture of spins (⟨S²⟩ is 0.42, against 0.00 for a pure singlet), which makes CCSD(T) less sure.", "ωB97M-V": -0.68, "PBE0-D3(BJ)": -0.3, "r²SCAN-D4": -0.49, "B2GP-PLYP-D3(BJ)": -0.49, "CCSD(T)": -0.62}, {"member": "e⁻ + CH2ClI → CH2Cl + I⁻", "ωB97M-V": -0.9, "PBE0-D3(BJ)": -0.91, "r²SCAN-D4": -1.07, "B2GP-PLYP-D3(BJ)": -0.88, "CCSD(T)": -0.88}], "agreement": {"margin": 0.05, "all methods": {"on_each_member's_sign": {"agree": 3, "disagree": 0}, "on_each_pair's_order": {"agree": 2, "disagree": 1}}, "PBE0-D3(BJ) against ωB97M-V": {"on_each_member's_sign": {"agree": 3, "disagree": 0}, "on_each_pair's_order": {"agree": 2, "disagree": 0, "too_close_to_tell": 1}, "mean_difference": 0.17, "mean_absolute_difference_as_percent_of_the_mean_size": 19.8, "mean_absolute_difference_in_changes_between_members_as_percent_of_their_mean_size": 92.9}, "r²SCAN-D4 against ωB97M-V": {"on_each_member's_sign": {"agree": 3, "disagree": 0}, "on_each_pair's_order": {"agree": 2, "disagree": 1}, "mean_difference": 0.0467, "mean_absolute_difference_as_percent_of_the_mean_size": 17.9, "mean_absolute_difference_in_changes_between_members_as_percent_of_their_mean_size": 85.7}, "B2GP-PLYP-D3(BJ) against ωB97M-V": {"on_each_member's_sign": {"agree": 3, "disagree": 0}, "on_each_pair's_order": {"agree": 3, "disagree": 0}, "mean_difference": 0.0933, "mean_absolute_difference_as_percent_of_the_mean_size": 10.4, "mean_absolute_difference_in_changes_between_members_as_percent_of_their_mean_size": 40.5}, "CCSD(T) against ωB97M-V": {"on_each_member's_sign": {"agree": 3, "disagree": 0}, "on_each_pair's_order": {"agree": 3, "disagree": 0}, "mean_difference": 0.0467, "mean_absolute_difference_as_percent_of_the_mean_size": 5.2, "mean_absolute_difference_in_changes_between_members_as_percent_of_their_mean_size": 9.5}}}, {"quantity": "the threshold at 0 K of dissociative ionisation, in eV", "methods_and_checks": ["A threshold is the least energy that an electron has to bring for the parts at rest, with no barrier or resonance calculated, and a negative one means that the step gives out energy. Single points in PySCF, in a triple-zeta basis with diffuse functions (quadruple zeta for CCSD(T)), on ωB97X-D3(BJ) structures, with a shared spin–orbit shift and, unless the value is vertical, zero-point energy. A member may never have been made. Each ion has the lowest form that any start reached. Other isomers weren't searched for, and may lie lower. The check that follows covers only the members that are marked as within it. On 16 measured thresholds of dissociative ionisation (of halomethanes, three hydrides and three carbonyls), ωB97M-V is off by a mean of 0.25 eV (2.1%), which passes the limit of 3% that was set beforehand, as do its trends."], "members": [{"member": "e⁻ + CClI → CCl⁺ + I + 2 e⁻", "note": "It's within the check.", "ωB97M-V": 10.62, "PBE0-D3(BJ)": 11.08, "r²SCAN-D4": 11.12, "B2GP-PLYP-D3(BJ)": 10.77, "CCSD(T)": 10.69}, {"member": "e⁻ + CHClI → CHCl⁺ + I + 2 e⁻", "ωB97M-V": 11.39, "PBE0-D3(BJ)": 11.65, "r²SCAN-D4": 11.6, "B2GP-PLYP-D3(BJ)": 11.43, "CCSD(T)": 11.44}, {"member": "e⁻ + CH2ClI → CH2Cl⁺ + I + 2 e⁻", "note": "It's within the check.", "ωB97M-V": 10.69, "PBE0-D3(BJ)": 10.92, "r²SCAN-D4": 10.87, "B2GP-PLYP-D3(BJ)": 10.75, "CCSD(T)": 10.76}], "agreement": {"margin": 0.05, "all methods": {"on_each_member's_sign": {"agree": 3, "disagree": 0}, "on_each_pair's_order": {"agree": 2, "disagree": 1}}, "PBE0-D3(BJ) against ωB97M-V": {"on_each_member's_sign": {"agree": 3, "disagree": 0}, "on_each_pair's_order": {"agree": 2, "disagree": 1}, "mean_difference": 0.317, "mean_absolute_difference_as_percent_of_the_mean_size": 2.9, "mean_absolute_difference_in_changes_between_members_as_percent_of_their_mean_size": 29.9}, "r²SCAN-D4 against ωB97M-V": {"on_each_member's_sign": {"agree": 3, "disagree": 0}, "on_each_pair's_order": {"agree": 2, "disagree": 1}, "mean_difference": 0.297, "mean_absolute_difference_as_percent_of_the_mean_size": 2.7, "mean_absolute_difference_in_changes_between_members_as_percent_of_their_mean_size": 41.6}, "B2GP-PLYP-D3(BJ) against ωB97M-V": {"on_each_member's_sign": {"agree": 3, "disagree": 0}, "on_each_pair's_order": {"agree": 2, "disagree": 0, "too_close_to_tell": 1}, "mean_difference": 0.0833, "mean_absolute_difference_as_percent_of_the_mean_size": 0.8, "mean_absolute_difference_in_changes_between_members_as_percent_of_their_mean_size": 14.3}, "CCSD(T) against ωB97M-V": {"on_each_member's_sign": {"agree": 3, "disagree": 0}, "on_each_pair's_order": {"agree": 3, "disagree": 0}, "mean_difference": 0.0633, "mean_absolute_difference_as_percent_of_the_mean_size": 0.6, "mean_absolute_difference_in_changes_between_members_as_percent_of_their_mean_size": 2.6}}}, {"quantity": "the threshold at 0 K of dissociative attachment, with the electron on what remains, in eV", "methods_and_checks": ["A threshold is the least energy that an electron has to bring for the parts at rest, with no barrier or resonance calculated, and a negative one means that the step gives out energy. Single points in PySCF, in a triple-zeta basis with diffuse functions (quadruple zeta for CCSD(T)), on ωB97X-D3(BJ) structures, with a shared spin–orbit shift and, unless the value is vertical, zero-point energy. A member may never have been made. Each ion has the lowest form that any start reached. Other isomers weren't searched for, and may lie lower. Thresholds of attachment aren't checked against measurements."], "members": [{"member": "e⁻ + CClI → CCl⁻ + I", "ωB97M-V": 0.67, "PBE0-D3(BJ)": 0.74, "r²SCAN-D4": 0.66, "B2GP-PLYP-D3(BJ)": 0.7, "CCSD(T)": 0.74}, {"member": "e⁻ + CHClI → CHCl⁻ + I", "ωB97M-V": 1.07, "PBE0-D3(BJ)": 1.32, "r²SCAN-D4": 1.22, "B2GP-PLYP-D3(BJ)": 1.18, "CCSD(T)": 1.08}, {"member": "e⁻ + CH2ClI → CH2Cl⁻ + I", "ωB97M-V": 1.36, "PBE0-D3(BJ)": 1.59, "r²SCAN-D4": 1.48, "B2GP-PLYP-D3(BJ)": 1.48, "CCSD(T)": 1.4}], "agreement": {"margin": 0.05, "all methods": {"on_each_member's_sign": {"agree": 3, "disagree": 0}, "on_each_pair's_order": {"agree": 3, "disagree": 0}}, "PBE0-D3(BJ) against ωB97M-V": {"on_each_member's_sign": {"agree": 3, "disagree": 0}, "on_each_pair's_order": {"agree": 3, "disagree": 0}, "mean_difference": 0.183, "mean_absolute_difference_as_percent_of_the_mean_size": 17.7, "mean_absolute_difference_in_changes_between_members_as_percent_of_their_mean_size": 26.1}, "r²SCAN-D4 against ωB97M-V": {"on_each_member's_sign": {"agree": 3, "disagree": 0}, "on_each_pair's_order": {"agree": 3, "disagree": 0}, "mean_difference": 0.0867, "mean_absolute_difference_as_percent_of_the_mean_size": 9.0, "mean_absolute_difference_in_changes_between_members_as_percent_of_their_mean_size": 23.2}, "B2GP-PLYP-D3(BJ) against ωB97M-V": {"on_each_member's_sign": {"agree": 3, "disagree": 0}, "on_each_pair's_order": {"agree": 3, "disagree": 0}, "mean_difference": 0.0867, "mean_absolute_difference_as_percent_of_the_mean_size": 8.4, "mean_absolute_difference_in_changes_between_members_as_percent_of_their_mean_size": 13.0}, "CCSD(T) against ωB97M-V": {"on_each_member's_sign": {"agree": 3, "disagree": 0}, "on_each_pair's_order": {"agree": 3, "disagree": 0}, "mean_difference": 0.04, "mean_absolute_difference_as_percent_of_the_mean_size": 3.9, "mean_absolute_difference_in_changes_between_members_as_percent_of_their_mean_size": 8.7}}}]}